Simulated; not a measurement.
{"formula": "Bi2PdZrO6", "space_group": "C2", "property": "point defect", "of": {"defect": "Nb on Zr's site"}, "method": {"name": "HSE06 supercell at one k-point, with the atoms held where r²SCAN left them after a search in PBEsol, and corrected for its size", "program": "VASP 6.6.1, with our DFT code for the band gap and the permittivities, and pydefect 0.10.1 for the correction"}, "notes": ["Charges from +1 to −1 were calculated, in a supercell of 60 atoms whose images lie 10.0 Å apart. There, at one mean-value k-point, away from Γ, VASP relaxed ten defect structures with PBEsol, and then, with r²SCAN, the best at each charge that the defect held. A relaxation stops, often at its first step in the second functional, once it is predicted to gain under 4 meV more in the first or 8 meV in the second, and that gain is counted. One that runs out of steps may have up to 50 meV left. The size correction (after Kumagai and Oba) uses a static permittivity of 28 to 106 by axis.", "Where Nb has a partly filled d or f shell, its levels are less sure, since its structures and spins come from semilocal functionals, and a hybrid too can misplace such a shell.", "Only the nearest neighbours are listed, so longer bonds may be left out.", "In such a compound of Bi and Pd, HSE06's gap may be too wide as well as too narrow, and the levels' depths err with it.", "The remaining notes are on the crystal's structure and ground state.", "In our tests on compounds of Rh, Ir, Pd, Pt or Au with oxygen or a halogen, the gap in r²SCAN was typically 30 to 50% narrower than HSE06's, which may itself be too wide."], "caution": "Some of these results are doubtful; see the notes after them.", "structure": {"cell": {"a": 10.788, "b": 5.558, "c": 5.013, "beta": 109.64}, "sites": [["Bi", "4c", 0.2418, 0, 0.7317], ["Pd", "2a", 0, 0.9525, 0], ["Zr", "2b", 0, 0.4407, 0.5], ["O", "4c", 0.0864, 0.6979, 0.3004], ["O", "4c", 0.0894, 0.1953, 0.3003], ["O", "4c", 0.181, 0.3901, 0.813]], "relaxed_in": "r²SCAN", "starting_structure": "a calculated one from the Alexandria database"}, "values": {"host_band_gap_eV": 2.62, "stable_charges": null, "transition_levels": [{"charges": "+1/0", "above_valence_band_eV": null, "below_conduction_band_eV": null}]}, "ground_state": {"method": "r²SCAN", "program": "our DFT code", "energy_above_hull_meV_per_atom": 109, "magnetic_order": "none"}, "notes_on_the_results": {"notes": ["VASP then ran HSE06 on four of the defect's structures and on the perfect cell, with the atoms held. Those are the states that were stable in r²SCAN or might become so, with any other spin that lay lowest in PBEsol but that neither of the two could hold, and the hybrid hasn't tested any other charge. The valence-band top is the perfect cell's highest level, moved by r²SCAN's step from its k-point to the true top, and the gap of 2.6 eV is HSE06's by our DFT code. These values leave out spin–orbit coupling, which narrows the ground state's gap by 0.09 eV.", "The study in r²SCAN has these doubts. An electron traps itself beside it by 0.52 eV, and in the perfect crystal by 0.43 eV, so the defect hardly binds it, and the energy and levels at a charge of 0 aren't counted. The hybrid ran only on its structures, so a level beside a charge of 0 isn't settled here either.", "As the Fermi level rises through the gap, the defect's charge seems to go from +1 to 0. (+1/0) isn't settled, and came out 1.99 eV above the valence-band top and 0.63 eV below the conduction-band bottom. No negative state was found to be stable in the gap (but no starting structure put a second electron into the first one's distortion).", "Counting from the valence-band top, the study from r²SCAN's energies, in the same gap, has (+1/0) at 2.09 eV. That study's energy at a charge of 0 isn't plain r²SCAN's, whose self-interaction tends to spread a carrier. The trapped electron's energy is taken from its orbital, as calculated in the same structure without that carrier. Not all of that study's levels are settled.", "At a charge of +1, it has 6 O at 1.98 to 2.07 Å, where Zr had 6 O at 2.07 to 2.13 Å. At a charge of 0, with one unpaired electron and 74% of the atoms' spin on one Pd, it has 6 O at 1.98 to 2.09 Å, where Zr had 6 O at 2.07 to 2.13 Å.", "With self-interaction taken out, the study in r²SCAN traps an electron 0.52 eV from the conduction-band bottom, at a charge of 0. Methods can differ by half an eV or more on such a carrier, even on one structure."], "on_the_method": {"known_error": "Twenty donors' levels were 0.13 eV from measured ones on average, but the eight deeper than 0.1 eV were 0.3 off and the worst 1.2."}}, "run_times": {"this_property": ["Our DFT code, r²SCAN single point (10 atoms, 72 k-points): 8 s on 4 vCPUs (Intel Xeon).", "Our DFT code, HSE06 single point with band energies (10 atoms, 135 k-points, bands at 6 k-points): 1.9 min on 16 vCPUs (AMD EPYC).", "Our DFT code, r²SCAN single point with band energies (10 atoms, 135 k-points, bands at 4 k-points): 17 s on 4 vCPUs (Intel Xeon).", "Our DFT code, r²SCAN DFPT Γ-point phonons, permittivity and Born charges with their ground state (10 atoms, 120 k-points, further k-points of its own for the field's response): 79 s on 16 vCPUs (AMD EPYC).", "Our DFT code, r²SCAN DFPT Γ-point phonons with their ground state (10 atoms, 480 k-points): 2.1 min on 16 vCPUs (Intel Xeon).", "pydefect, finite-size charge corrections, 17 runs: 2 to 4 s each on 4 vCPUs (AMD EPYC), summing to 48 s.", "Its runs, timed or not, include those on the perfect crystal, and the semilocal search for the defect's structures."]}}